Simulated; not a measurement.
{"material": "amorphous HfSiO₄", "defect": "interstitial O", "method": "These results are calculated by density functional theory, in the hybrid HSE06 unless a key names another functional. The film is modelled by 6 periodic cells, with no surface, which were chosen from 8 for a low energy, a wide gap and few dangling bonds. First the learned potential PET-MAD-S 1.6 quenched them from the melt at about 70 K/ps, with springs to keep hot anions from pairing. r²SCAN then aged each by keeping whichever of over 100 local disturbances lowered it, and r²SCAN+rVV10 relaxed it to zero stress. Plain r²SCAN then relaxed its atoms once more. Each site is a random hollow of a cell. The film only relaxes about the defect, and isn't melted or annealed with it. The search can move the defect by a bond or more, and to another place at each charge. Our plane-wave PAW DFT code relaxed each charge at fixed volume and spin, first in r²SCAN (500 eV) from distorted starts and from the neighbouring charges' structures, and then in HSE06 (450 eV) from the best of those, at Γ. Spin–orbit coupling and zero-point motion are left out. Charged cells have Kumagai and Oba's correction, and vertical levels that of Gake et al., both in our own code, with the film's dielectric constants from perturbation theory in r²SCAN, at Γ in one to three of its cells.", "known_error": "In our tests, mostly on vacancies, H and main-group guests in oxides and nitrides, a site's thermodynamic level in HSE06 moved by 0.05 eV in VASP at the same structures (root mean square), by 0.2 in a cell four times as large, and by 0.2 with 60% more starts, which moved a mean of six sites by 0.1. Most hardly moved, and a few by 1 eV or more. Those starts moved HSE06's vertical levels by 0.4 eV, and formation energies in both HSE06 and r²SCAN by 0.2, apart from two sites in Si₃N₄. Where we compared them, HSE06's gaps of such cells lay from about 1.5 eV under measured ones (SiO₂ and AlN) to about 1 over (Nb₂O₅), so whether a level near an edge is in a real film's gap isn't settled.", "check_against_measurements": "In HSE06, eleven vertical levels in amorphous oxides were 0.9 eV from measured absorption, photoemission and detrapping energies (root mean square), which misses our bar of 0.6, though an absorption also has the attraction that these leave out. The error in a change was 1.2 eV, against 2.1 for predicting none. HSE06's thermodynamic levels in two silicate glasses failed against redox potentials in melts: under 80% of pairs were in order, and changes were worse than predicting none. A melt compensates each charge and these cells don't, and the errors follow the defect's charge, by about 1 eV for each unit.", "definitions": "A level is the Fermi level at which two relaxed charges are equal in energy, whatever barrier lies between them. A vertical level keeps the atoms of its first charge, and has no attraction between electron and hole. Each method's edges are its own highest filled and lowest empty levels of the same cell with nothing added. They can be tail states, and they and the film's own traps can lie on the miscoordinated atoms that a fast quench leaves. U is the level at which a charge gains an electron less that at which it loses one. It is given only at sites where every carrier is on or beside the defect, so its mean needn't be the difference of the mean levels. A carrier counts as spread if under about half of it lies in a sphere of 15 atoms' volume. So small a cell can't hold a shallow, hydrogen-like state. A state with no unpaired electron is spin-restricted. Each method has its own state of each charge, which is the lowest that it found, except that one with a spread carrier has to be 0.7 eV lower to count, and one with a carrier trapped elsewhere 0.5 eV. Charges that weren't tried can be lower, as the film itself can trap further carriers. A bond is any contact within 0.45 Å of the covalent radii's sum that no third atom bridges at over 80°. Formation energies have the Fermi level at the method's own valence edge, and exchange atoms with O₂ molecules. They leave out what the glass itself gained, where undoing the defect shows a gain. An atom's spin or share is that in its Voronoi cell.", "charges_tried": ["+1", "0", "−1", "−2"], "site": "3 of 6", "place_angstrom": [5.84, 1.3, 3.04], "the_host_cells_atoms_by_number_of_bonds_in_r2scan": {"Hf": {"5": 3, "6": 9, "7": 6}, "O": {"2": 35, "3": 35, "4": 2}, "Si": {"4": 18}}, "structure_before_relaxing_made_from_the_r2scan_host": {"lattice_angstrom": [[11.518, -0.113, 0.34], [-0.113, 11.461, 0.199], [0.34, 0.199, 11.289]], "positions_angstrom": {"Hf1": [7.66, 9.2, 2.18], "Hf2": [6.88, 6.23, 3.73], "Hf3": [9.66, 10.24, 7.6], "Hf4": [7.88, 3.55, 4.8], "Hf5": [10.28, 5.76, 9.98], "Hf6": [1.87, 8.16, 2.47], "Hf7": [10.61, 1.58, 5.61], "Hf8": [9.3, 8.92, 10.45], "Hf9": [7.27, 6.75, 11.38], "Hf10": [7.3, 0.22, 5.04], "Hf11": [2.53, 3.62, 5.85], "Hf12": [1.2, 1.51, 1.29], "Hf13": [2.42, 6.29, 8.42], "Hf14": [11.29, 7.45, 7.28], "Hf15": [5.84, 5.38, 6.86], "Hf16": [1.48, 0.86, 7.5], "Hf17": [9.59, 0.59, 2.69], "Hf18": [4.98, 1.98, 6.75], "O19": [6.54, 9.59, 6.0], "O20": [5.34, 0.03, 6.17], "O21": [5.98, 5.49, 8.83], "O22": [7.21, 1.67, 10.68], "O23": [5.86, 9.75, 2.57], "O24": [10.62, 7.07, 11.47], "O25": [10.53, 7.1, 2.91], "O26": [0.44, 6.56, 8.76], "O27": [6.72, 6.99, 5.91], "O28": [11.37, 9.42, 6.47], "O29": [9.76, 3.47, 5.84], "O30": [6.53, 2.09, 5.36], "O31": [7.47, 4.14, 2.76], "O32": [2.27, 10.68, 8.38], "O33": [4.5, 3.94, 6.6], "O34": [4.78, 9.69, 8.24], "O35": [9.92, 5.5, 7.9], "O36": [4.1, 11.14, 3.84], "O37": [10.92, 6.75, 5.5], "O38": [9.6, 9.0, 1.24], "O39": [0.94, 3.48, 1.36], "O40": [8.79, 10.44, 9.35], "O41": [4.07, 6.64, 6.83], "O42": [8.59, 7.06, 9.86], "O43": [3.47, 5.2, 9.66], "O44": [3.64, 10.18, 10.57], "O45": [4.86, 0.98, 9.79], "O46": [3.94, 9.11, 5.83], "O47": [4.98, 6.28, 3.23], "O48": [0.95, 9.36, 3.75], "O49": [2.9, 8.11, 9.14], "O50": [2.88, 7.24, 4.4], "O51": [5.47, 6.03, 11.29], "O52": [6.28, 4.71, 4.91], "O53": [9.72, 2.86, 8.24], "O54": [4.51, 0.02, 1.01], "O55": [0.67, 8.42, 0.95], "O56": [7.76, 8.18, 4.07], "O57": [0.88, 2.35, 5.79], "O58": [3.36, 9.27, 2.07], "O59": [7.47, 6.99, 1.95], "O60": [11.11, 0.34, 1.5], "O61": [1.78, 7.71, 6.72], "O62": [3.01, 4.6, 4.2], "O63": [3.63, 1.87, 4.95], "O64": [3.06, 2.02, 7.4], "O65": [8.87, 5.54, 4.36], "O66": [5.37, 3.51, 10.48], "O67": [1.83, 4.95, 7.04], "O68": [8.08, 4.77, 0.2], "O69": [8.18, 10.69, 3.71], "O70": [2.5, 6.3, 2.16], "O71": [0.56, 1.94, 8.87], "O72": [9.82, 1.42, 10.4], "O73": [8.67, 0.18, 6.36], "O74": [10.49, 8.63, 8.75], "O75": [10.81, 3.91, 10.33], "O76": [2.63, 1.03, 11.13], "O77": [8.84, 8.62, 6.59], "O78": [10.95, 2.26, 3.45], "O79": [10.83, 11.32, 4.65], "O80": [7.52, 8.84, 11.43], "O81": [8.19, 11.25, 1.25], "O82": [11.07, 0.33, 7.19], "O83": [8.67, 1.66, 4.22], "O84": [1.79, 11.28, 5.4], "O85": [9.98, 4.26, 1.9], "O86": [8.54, 2.22, 1.32], "O87": [6.26, 2.34, 8.23], "O88": [11.47, 4.84, 3.86], "O89": [7.74, 4.32, 6.9], "O90": [2.12, 1.01, 2.9], "Si91": [3.19, 7.68, 5.93], "Si92": [7.57, 8.34, 5.68], "Si93": [10.4, 6.05, 4.17], "Si94": [11.27, 3.71, 2.73], "Si95": [9.3, 4.13, 7.3], "Si96": [10.69, 7.78, 1.45], "Si97": [8.47, 3.89, 1.51], "Si98": [5.95, 2.17, 9.79], "Si99": [3.33, 9.64, 9.08], "Si100": [4.42, 10.41, 2.42], "Si101": [5.05, 9.92, 6.68], "Si102": [5.02, 5.05, 10.07], "Si103": [3.41, 5.94, 3.43], "Si104": [0.46, 10.37, 4.87], "Si105": [4.0, 0.22, 10.91], "Si106": [8.57, 1.3, 11.39], "Si107": [2.99, 0.63, 4.18], "Si108": [10.66, 2.5, 9.55], "O109": [5.84, 1.3, 3.04]}}, "gap_in_hse06_ev": 6.04, "gap_in_r2scan_ev": 4.88, "levels": [{"charges": "+1/0", "above_valence_edge_in_hse06_ev": 0.82, "below_conduction_edge_in_hse06_ev": 5.22, "above_valence_edge_in_r2scan_ev": -0.09}, {"charges": "0/−1", "above_valence_edge_in_hse06_ev": 2.13, "below_conduction_edge_in_hse06_ev": 3.9, "above_valence_edge_in_r2scan_ev": 1.13}, {"charges": "−1/−2", "above_valence_edge_in_hse06_ev": 2.18, "below_conduction_edge_in_hse06_ev": 3.86, "above_valence_edge_in_r2scan_ev": 1.42}], "vertical_levels": [{"from_charge": "+1", "to_charge": "0", "above_valence_edge_in_hse06_ev": 4.23, "below_conduction_edge_in_hse06_ev": 1.81}, {"from_charge": "−1", "to_charge": "−2", "above_valence_edge_in_hse06_ev": 4.06, "below_conduction_edge_in_hse06_ev": 1.97}, {"from_charge": "−2", "to_charge": "−1", "above_valence_edge_in_hse06_ev": 0.51, "below_conduction_edge_in_hse06_ev": 5.53}], "u_by_charge_in_hse06_ev": {"0": 1.32, "−1": 0.04}, "states_in_hse06": [{"charge": "+1", "unpaired_electrons": 1, "carriers": "on or beside the defect", "lowest_of_the_charges_tried_at_fermi_levels": "below 0.82 eV", "formation_energy_in_hse06_ev": 0.27, "formation_energy_in_r2scan_ev": 1.0, "correction_included_in_hse06_ev": 0.26, "bonds_of_the_added_O": "O at 1.33 Å", "O_atoms_that_moved_over_1.2_angstrom_and_may_have_moved_the_defect": 1, "new_bonds_between_anions": ["O63–O109 at 1.33 Å"], "atoms_with_most_spin": [{"atom": "O109", "spin": 0.76}, {"atom": "O63", "spin": 0.22, "from_the_added_atom_angstrom": 1.3, "bonds": "O at 1.33, Si at 1.74, Hf at 2.51 Å"}], "other_minima": [{"uncorrected_energy_over_this_in_hse06_ev": 0.23, "unpaired_electrons": 1}, {"uncorrected_energy_over_this_in_hse06_ev": 1.26, "unpaired_electrons": 3, "carriers": "some trapped elsewhere in the film"}], "unpaired_electrons_tried_in_either_method": [1, 3], "starts": {"HSE06": 3, "r²SCAN": 26}, "largest_force_ev_per_angstrom": 0.028, "relaxed_positions_of_atoms_that_moved_over_0.15_angstrom": {"Hf12": [1.16, 1.56, 1.1], "Hf18": [5.18, 1.97, 7.0], "O22": [7.15, 1.62, 10.86], "O23": [5.88, 9.8, 2.42], "O30": [6.57, 2.11, 5.52], "O33": [4.57, 3.84, 6.69], "O36": [3.99, 10.95, 3.71], "O58": [3.42, 9.15, 1.88], "O60": [11.04, 0.48, 1.38], "O63": [3.58, 1.85, 4.5], "O64": [3.14, 1.85, 7.11], "O76": [2.61, 1.13, 10.93], "O87": [6.47, 2.42, 8.39], "O90": [2.0, 0.81, 2.67], "Si100": [4.4, 10.34, 2.24], "Si107": [2.85, 0.39, 3.92], "O109": [4.37, 2.26, 3.52]}}, {"charge": "0", "unpaired_electrons": 0, "carriers": "on or beside the defect", "lowest_of_the_charges_tried_at_fermi_levels": "above 0.82 eV and below 2.13 eV", "formation_energy_in_hse06_ev": 1.09, "formation_energy_in_r2scan_ev": 0.91, "bonds_of_the_added_O": "O at 1.46, Hf at 2.12, Hf at 2.31 Å", "O_atoms_that_moved_over_1.2_angstrom_and_may_have_moved_the_defect": 1, "new_bonds_between_anions": ["O30–O109 at 1.46 Å"], "other_minima": [{"uncorrected_energy_over_this_in_hse06_ev": 0.14, "unpaired_electrons": 0}], "unpaired_electrons_tried_in_either_method": [0, 2], "starts": {"HSE06": 3, "r²SCAN": 27}, "largest_force_ev_per_angstrom": 0.029, "relaxed_positions_of_atoms_that_moved_over_0.15_angstrom": {"Hf7": [10.51, 1.52, 5.78], "Hf18": [4.86, 1.9, 6.95], "O30": [6.67, 2.13, 5.67], "O53": [9.81, 2.8, 8.09], "O63": [3.6, 1.8, 5.12], "O64": [2.99, 2.07, 7.56], "O78": [10.95, 2.29, 3.23], "O83": [8.82, 1.63, 4.34], "O85": [10.0, 4.35, 1.77], "O90": [2.13, 1.15, 2.98], "Si94": [11.28, 3.76, 2.58], "O109": [6.36, 1.92, 4.25]}}, {"charge": "−1", "unpaired_electrons": 1, "carriers": "on or beside the defect", "lowest_of_the_charges_tried_at_fermi_levels": "above 2.13 eV and below 2.18 eV", "formation_energy_in_hse06_ev": 3.22, "formation_energy_in_r2scan_ev": 2.05, "correction_included_in_hse06_ev": 0.12, "bonds_of_the_added_O": "Hf at 1.96, Hf at 2.15, Hf at 2.28 Å", "O_atoms_that_moved_over_1.2_angstrom_and_may_have_moved_the_defect": 2, "atoms_with_most_spin": [{"atom": "O69", "spin": 0.82, "from_the_added_atom_angstrom": 2.2, "bonds": "Hf at 2.07, Hf at 2.13 Å"}, {"atom": "O109", "spin": 0.14}], "other_minima": [{"uncorrected_energy_over_this_in_hse06_ev": 0.36, "unpaired_electrons": 1}], "unpaired_electrons_tried_in_either_method": [1], "starts": {"HSE06": 3, "r²SCAN": 25}, "largest_force_ev_per_angstrom": 0.042, "relaxed_positions_of_atoms_that_moved_over_0.15_angstrom": {"Hf8": [9.1, 8.95, 10.28], "Hf17": [9.59, 0.4, 2.74], "O23": [5.8, 9.59, 2.37], "O24": [10.96, 6.52, 11.68], "O38": [9.59, 8.65, 0.86], "O40": [8.63, 10.44, 9.14], "O42": [8.72, 6.94, 9.97], "O56": [7.56, 8.23, 4.06], "O69": [9.52, 9.79, 3.02], "O78": [11.08, 2.21, 3.53], "O80": [7.41, 8.72, 11.33], "O81": [8.2, 11.08, 1.09], "O85": [9.9, 4.04, 2.0], "O86": [8.42, 2.08, 1.33], "Si96": [10.73, 7.58, 1.36], "Si97": [8.4, 3.73, 1.54], "O109": [7.81, -0.57, 3.44]}}, {"charge": "−2", "unpaired_electrons": 0, "lowest_of_the_charges_tried_at_fermi_levels": "above 2.18 eV", "formation_energy_in_hse06_ev": 5.4, "formation_energy_in_r2scan_ev": 3.47, "correction_included_in_hse06_ev": 0.62, "bonds_of_the_added_O": "Hf at 1.86, Hf at 2.08 Å", "O_atoms_that_moved_over_1.2_angstrom_and_may_have_moved_the_defect": 2, "other_minima": [{"uncorrected_energy_over_this_in_hse06_ev": 0.1, "unpaired_electrons": 0}], "unpaired_electrons_tried_in_either_method": [0], "starts": {"HSE06": 3, "r²SCAN": 13}, "largest_force_ev_per_angstrom": 0.019, "relaxed_positions_of_atoms_that_moved_over_0.15_angstrom": {"Hf1": [7.62, 9.09, 1.81], "Hf2": [6.77, 6.09, 3.45], "Hf3": [9.72, 10.22, 7.29], "Hf4": [8.01, 3.66, 4.84], "Hf5": [10.55, 5.68, 10.0], "Hf6": [1.8, 8.25, 2.32], "Hf8": [9.07, 8.85, 10.04], "Hf9": [7.27, 6.53, 11.19], "Hf10": [7.18, 0.43, 5.17], "Hf12": [1.0, 1.52, 1.44], "Hf14": [11.41, 7.35, 7.2], "Hf15": [6.02, 5.47, 7.06], "Hf17": [9.31, 0.12, 2.77], "Hf18": [4.93, 2.15, 6.75], "O19": [6.55, 9.74, 6.16], "O20": [5.27, 0.15, 6.27], "O21": [6.15, 5.47, 9.11], "O22": [7.05, 1.43, 10.57], "O23": [5.81, 9.56, 2.32], "O24": [11.0, 6.48, 11.72], "O25": [10.48, 7.29, 2.84], "O26": [0.59, 6.66, 8.78], "O27": [6.89, 7.24, 6.87], "O28": [11.5, 9.35, 6.41], "O29": [9.89, 3.58, 5.81], "O30": [6.57, 2.32, 5.45], "O31": [7.34, 4.03, 2.84], "O33": [4.53, 4.09, 6.59], "O34": [4.79, 9.82, 8.34], "O35": [10.19, 5.47, 7.85], "O38": [9.57, 8.63, 0.6], "O39": [0.83, 3.48, 1.24], "O40": [8.66, 10.39, 8.95], "O41": [4.18, 6.69, 6.92], "O42": [8.83, 6.8, 9.88], "O45": [4.59, 1.07, 9.83], "O47": [4.88, 5.92, 3.03], "O50": [3.15, 7.26, 4.41], "O51": [5.41, 5.94, 11.45], "O52": [6.48, 5.05, 5.11], "O55": [0.61, 8.49, 0.8], "O56": [7.04, 7.87, 4.32], "O59": [7.47, 6.96, 1.75], "O60": [10.8, 0.55, 1.56], "O62": [2.81, 4.62, 4.2], "O65": [8.86, 5.6, 4.18], "O66": [5.33, 3.45, 10.62], "O68": [7.94, 4.57, 0.31], "O69": [9.04, 9.66, 3.03], "O70": [2.38, 6.37, 2.21], "O71": [0.5, 1.77, 8.93], "O72": [9.65, 1.4, 10.34], "O73": [8.86, 0.29, 6.18], "O74": [10.36, 8.5, 8.48], "O76": [2.44, 0.97, 11.3], "O77": [8.89, 8.82, 6.09], "O78": [11.39, 2.38, 3.66], "O80": [7.35, 8.61, 11.04], "O81": [8.09, 11.01, 1.0], "O82": [11.18, 0.28, 7.06], "O83": [8.88, 1.81, 4.22], "O85": [9.8, 3.85, 2.07], "O86": [8.18, 2.03, 1.3], "O87": [6.12, 2.41, 8.3], "O88": [11.45, 5.03, 3.62], "O89": [7.89, 4.36, 7.01], "Si91": [3.33, 7.7, 5.95], "Si92": [7.41, 8.33, 5.82], "Si93": [10.37, 6.18, 4.03], "Si95": [9.47, 4.14, 7.3], "Si96": [10.7, 7.65, 1.26], "Si97": [8.3, 3.64, 1.57], "Si98": [5.81, 2.12, 9.84], "Si101": [5.06, 10.03, 6.79], "Si102": [5.02, 4.99, 10.22], "Si105": [3.84, 0.26, 11.0], "Si106": [8.42, 1.17, 11.34], "O109": [7.33, -0.02, 3.37]}}]}